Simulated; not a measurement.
{"formula": "LiY2MnS5", "space_group": "Cmc2_1", "property": "Bader charges", "method": {"name": "r²SCAN, with Bader's analysis of the density", "program": "our DFT code", "known_error": "In our tests on over 100 crystals, our DFT code's and VASP's mean charges of an element differed by 0.01 e in the median, and by about 0.3 e at most, in perchlorates, where our DFT code's match a calculation with all the electrons."}, "notes": ["Sites are numbered by element in the order of the structure's list, and are given only where an element's atoms differ by 0.05 e or more.", "A Bader charge is not an oxidation state: in a salt it's usually smaller, and in an alloy it also counts how the atoms share the space.", "Our own script averages the atoms' charges, and gives any maximum of the density on a bond between two like atoms of a non-metal or metalloid to those atoms.", "The remaining notes are on the crystal's structure and ground state.", "r²SCAN can choose the wrong magnetic order, or give one to a crystal that really has none."], "caution": "The crystal's structure or ground state is in some doubt; see the notes after the results.", "values": {"mean_charges_e": {"Li": 0.89, "Y": 2.04, "Mn": 1.24, "S": -1.24}, "charges_of_unlike_sites_e": {"S1": -1.1, "S2": -1.27, "S3": -1.23, "S4": -1.42, "S5": -1.18}, "mean_basin_volumes_Å3": {"Li": 3.6, "Y": 14.5, "Mn": 10.8, "S": 26.3}}, "structure": {"cell": {"a": 3.771, "b": 17.736, "c": 10.449}, "sites": [["Li", "4a", 0, 0.2249, 0], ["Y", "4a", 0, 0.1044, 0.307], ["Y", "4a", 0, 0.1154, 0.6906], ["Mn", "4a", 0, 0.4095, 0.4906], ["S", "4a", 0, 0.0285, 0.0682], ["S", "4a", 0, 0.308, 0.3411], ["S", "4a", 0, 0.3216, 0.6588], ["S", "4a", 0, 0.3579, 0.9999], ["S", "4a", 0, 0.4824, 0.3048]], "relaxed_in": "r²SCAN", "starting_structure": "a calculated one from the Alexandria database"}, "ground_state": {"method": "r²SCAN", "program": "our DFT code", "energy_above_hull_meV_per_atom": 38, "magnetic_order": "antiferromagnetic"}, "notes_on_the_results": {"notes": ["The remaining notes are on the crystal's structure and ground state.", "Without a U, the gap in r²SCAN of a compound with moments on an open d shell can be several times too narrow."]}, "run_times": {"this_property": ["Our DFT code, r²SCAN single point with Bader charges (36 atoms, 60 k-points, spin-polarised): 2.1 min on 16 vCPUs (Intel Xeon)."]}}